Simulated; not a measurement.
{"formula": "Cd4Te3Se", "space_group": "R3m", "property": "point defect", "of": {"defect": "N on Te's site", "site": ["Te", "3a", 0, 0, 0.184]}, "method": {"name": "r²SCAN+rVV10 supercell at one k-point, searched from several starting structures in PBEsol, corrected for its size, and set against HSE06's band edges", "program": "VASP 6.6.1, with our DFT code for the band edges and the permittivity, and pydefect 0.10.1 for the correction", "known_error": "Twenty-four acceptors' levels were 0.26 eV from measured ones on average, and mostly too deep; formation energies were 0.5 eV off for Schottky and Frenkel pairs, nearly all in halides, and a like calculation of neutral oxygen vacancies was 0.8 eV off."}, "notes": ["Only the nearest neighbours are listed, so longer bonds may be left out.", "The remaining notes are on the crystal's structure and ground state.", "Without spin–orbit coupling, a narrow gap in r²SCAN+rVV10 of a compound of Sb, Te, Hg or Tl can be too wide as well as too narrow.", "With spin–orbit coupling a gap in r²SCAN+rVV10 is usually too narrow, so it needn't be nearer the real one than the gap without."], "caution": "Some of these results are doubtful; see the notes after them.", "structure": {"cell": {"a": 4.536, "c": 44.43}, "sites": [["Cd", "3a", 0, 0, 0], ["Cd", "3a", 0, 0, 0.2473], ["Cd", "3a", 0, 0, 0.4948], ["Cd", "3a", 0, 0, 0.7424], ["Te", "3a", 0, 0, 0.184], ["Te", "3a", 0, 0, 0.4315], ["Te", "3a", 0, 0, 0.9364], ["Se", "3a", 0, 0, 0.6829]], "relaxed_in": "r²SCAN+rVV10", "starting_structure": "a calculated one from the Alexandria database"}, "values": {"stable_charges": null, "transition_levels": null, "formation_energy_with_fermi_level_at_valence_band_top_eV": null, "formation_energy_with_fermi_level_in_mid_gap_eV": null}, "ground_state": {"method": "r²SCAN+rVV10", "program": "our DFT code", "energy_above_hull_meV_per_atom": 14, "magnetic_order": "none"}, "notes_on_the_results": {"notes": ["Charges from +1 to −1 were calculated, in a supercell of 56 atoms whose images lie 12.0 Å apart. There, at one mean-value k-point, away from Γ, VASP relaxed eight defect structures with PBEsol, and then, with r²SCAN+rVV10, the best at each charge that the defect held. A relaxation stops, often at its first step in the second functional, once it is predicted to gain under 4 meV more in the first or 8 meV in the second, and that gain is counted. One that runs out of steps may have up to 50 meV left. The size correction (after Kumagai and Oba) uses a static permittivity of 10.5 to 10.6 by axis. Of three sites it is on the one that is lowest at a charge of −1, by 0.03 and 0.03 eV in PBEsol. Its other charges were started only there, and on another site its levels may differ.", "The band edges are HSE06's, by our DFT code, 1.2 eV apart. Aligned by the mean electrostatic potential, HSE06's valence-band top lies 0.22 eV below r²SCAN+rVV10's, and its conduction-band bottom 0.21 eV above r²SCAN+rVV10's, whose gap is 0.76 eV with the supercell's settings. These values leave out spin–orbit coupling, which narrows the ground state's gap by 0.26 eV. Unless it is said below, a deep level stays put while those edges move, so its depth changes by that edge's shift.", "The defect's levels aren't settled, since at a charge of +1 the whole cell rearranged. Started from the same rearrangement, the perfect supercell gains nothing that matters in PBEsol, so the rearrangement is the defect's own, and reaches too far for this cell.", "The study goes on without counting those runs of the defect, so none of the numbers below is settled. That leaves no calculated state at a charge of +1, though one there may be stable. It may lie far lower, so any formation energy below may be far too high, and any charge beyond those that were calculated is a guess. As the Fermi level rises through the gap, the defect's charge goes from 0 to −1. (0/−1) is shallow: no deeper state of its hole was found, and a hydrogen-like model with a calculated band mass of 0.55 free-electron masses binds it by roughly 0.068 eV.", "At a charge of −1, it has 4 Cd at 2.19 Å, where Te had 4 Cd at 2.81 Å.", "Formation energy, not settled: 2.76 eV with the Fermi level in mid-gap (3.29 eV at the valence-band top and 2.17 eV at the conduction-band bottom), under the conditions of growth that favour the defect most, with chemical potentials, counted from the elements at 0 K, of −1.03 eV for N and −1.03 eV for Te, in equilibrium with elemental Cd, N₂ gas at 1000 K and 1 bar and solid CdSe from the Materials Project. These energies put the crystal 14 meV per atom above its competing phases of other formulas, which is within the functional's error, so it is taken as level with them, which narrows the chemical potentials' range or fixes them.", "At a charge of +1 at least one starting structure didn't settle, or rearranged the whole cell, and is left out.", "These further numbers aren't settled. A state at a charge of +1 isn't counted, since the whole cell rearranged. If it is counted, then by r²SCAN+rVV10's own states, at +1 and −1, the uncounted state at a charge of +1 misses being stable by 0.86 eV.", "The remaining notes are on the crystal's structure and ground state.", "Another structure of this formula, one from the Materials Project in space group Pmm2, lies 6 meV per atom below the crystal."]}, "run_times": {"this_property": ["Our DFT code, r²SCAN single point, 2 runs (8 atoms): 11 s (49 k-points) and 16 s (128 k-points) on 4 vCPUs (AMD EPYC).", "Our DFT code, r²SCAN single point with band energies, 3 runs (8 atoms, 100 k-points): from 12 s (bands at 3 k-points) to 24 s (bands at 59 k-points) on 4 vCPUs, summing to 59 s.", "Our DFT code, HSE06 single point (8 atoms, 100 k-points): 95 s on 16 vCPUs (AMD EPYC).", "Our DFT code, r²SCAN DFPT Γ-point phonons, permittivity and Born charges with their ground state (8 atoms, 100 k-points, 675-point k-mesh for the density and further k-points of its own for the field's response): 1.9 min on 16 vCPUs (AMD EPYC).", "pydefect, finite-size charge corrections, 8 runs: 2 to 3 s each on 4 vCPUs, summing to 19 s.", "Its runs, timed or not, include those on the perfect crystal, and any on an element, but not those behind its hull of competing phases."]}}